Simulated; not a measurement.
{"formula": "PdS2O7", "space_group": "P2_1/c", "property": "band gap", "method": {"name": "HSE06, without phonons or spin–orbit coupling", "program": "dft", "known_error": "In our one test on a magnet of a 4d or 5d metal HSE06's gap was about 2 eV wider than the measured one, and in 44 magnetic insulators of 3d metals it missed by 0.7 eV on average."}, "notes": ["Excitations within a partly filled d shell can absorb light far below this gap.", "Coordinates of k are in the reciprocal axes of the conventional cell.", "The remaining notes are on the crystal's structure and ground state.", "r²SCAN can choose the wrong magnetic order, or give one to a crystal that really has none."], "structure": {"cell": {"a": 5.075, "b": 12.904, "c": 9.429, "beta": 121.2}, "sites": [["Pd", "4e", 0.1268, 0.1505, 0.3309], ["S", "4e", 0.2795, 0.6885, 0.5836], ["S", "4e", 0.3704, 0.0226, 0.6953], ["O", "4e", 0.0061, 0.1818, 0.0747], ["O", "4e", 0.1948, 0.5167, 0.2664], ["O", "4e", 0.22, 0.1091, 0.5829], ["O", "4e", 0.2516, 0.7484, 0.7057], ["O", "4e", 0.3167, 0.5676, 0.6465], ["O", "4e", 0.4461, 0.2112, 0.922], ["O", "4e", 0.4808, 0.5566, 0.1303]], "relaxed_in": "r²SCAN", "starting_structure": "a calculated one from the Materials Project"}, "values": {"band_gap_eV": 3.57, "gap_type": "indirect", "valence_top_at": "zone-boundary point k = (0.5, 0, −0.5)", "conduction_bottom_at": "zone-boundary point k = (0, 0, 0.5)", "least_direct_gap_eV": 3.6, "least_direct_gap_at": "zone-boundary point k = (0.5, 0, −0.5)"}, "ground_state": {"method": "r²SCAN", "program": "dft", "energy_above_hull_meV_per_atom": 0, "band_gap_eV": 1.99, "magnetic_order": "antiferromagnetic"}, "run_times": {"this_property": ["HSE06 single point with band energies (40 atoms, 16 k-points, bands at 1 k-point, spin-polarised): 82 s on 32 vCPUs (AMD EPYC)."]}}